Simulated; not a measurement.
{"formula": "LiMnTeO6", "space_group": "P312", "property": "electric field gradients and quadrupole couplings", "method": {"name": "r²SCAN", "program": "dft", "known_error": "In our tests on 74 crystals, none a known magnet or with a U, 83 quadrupole couplings lay typically 10% from the measured ones, but small ones can be far off, and in four salts with nearly degenerate d orbitals Fe's Mössbauer splittings were mostly 1.6 to 3 times too large."}, "notes": ["The gradients are for atoms at rest. Vzz is the tensor's principal value of largest size. A coupling is the size of eQVzz/h, for the isotope's tabulated quadrupole moment Q (Stone, IAEA, INDC(NDS)-0833, 2021).", "Spin–orbit coupling is left out, which can move the gradients at and beside Te. In our tests it moved some heavy elements' by next to nothing, and Bi's in Bi₂Se₃ by over half.", "The gradients are those of the magnetic state, whose order, uneven filling of the orbitals or slight distortion can give a site a gradient or an asymmetry that the structure's symmetry forbids. Where it makes a site's atoms differ, the largest is given. An NQR line leaves out the hyperfine field of that order, which would split it.", "The remaining notes are on the crystal's structure and ground state.", "Without a U, r²SCAN can turn an insulating oxide or halide with moments into a metal.", "r²SCAN can give a metal moments that are too large, or that the real one lacks, and can choose the wrong order."], "caution": "Some of these results are doubtful; see the notes after them.", "values": {"sites": {"Li": {"Vzz_1e21_V_per_m2": 0.01}, "Mn": {"Vzz_1e21_V_per_m2": 1.79, "asymmetry": 0.02, "Vzz_axis": "along c", "isotope": "55Mn", "quadrupole_coupling_size_MHz": 14.3, "highest_NQR_line_MHz": 4.29}, "Te": {"Vzz_1e21_V_per_m2": 4.93, "asymmetry": 0.0}, "O": {"Vzz_1e21_V_per_m2": 7.62, "asymmetry": 0.73, "isotope": "17O", "quadrupole_coupling_size_MHz": 4.72, "highest_NQR_line_MHz": 1.31}}}, "structure": {"cell": {"a": 4.994, "c": 4.518}, "sites": [["Li", "1a", 0, 0, 0], ["Mn", "1d", "1/3", "2/3", 0.5], ["Te", "1f", "2/3", "1/3", 0.5], ["O", "6l", 0.0079, 0.3667, 0.7292]], "relaxed_in": "r²SCAN", "starting_structure": "a calculated one from the Open Quantum Materials Database"}, "ground_state": {"method": "r²SCAN", "program": "dft", "energy_above_hull_meV_per_atom": 135, "magnetic_order": "ferromagnetic"}, "notes_on_the_results": {"notes": ["By Löwdin's projections, Mn's d orbitals hold 5.00 electrons, and dxy + dx²−y² − (dxz + dyz)/2 − dz² is +0.04, with z along the axis of Vzz. These counts move charge from anions to cations, so they compare only between sites with like neighbours, and to about 0.03 electron. A positive imbalance makes Vzz more positive, but uneven p orbitals, which aren't counted, often outweigh it.", "At Li, Te and O, a coarser mesh of k-points may change the gradient by up to a quarter, or by 0.04 × 10²¹ V/m² where it is small.", "At Li the asymmetry comes out as 0.28, and 7Li's coupling and highest NQR line as 0.0079 and 0.004 MHz. Only Vzz is given as a value, and it shows only that the gradient is near zero, since in a metal so small a one may be mostly the k-mesh's noise.", "The remaining notes are on the crystal's structure and ground state.", "The crystal's relaxation began in space group C2 with 9 atoms in the primitive cell, and ended within 0.03 Å of the higher symmetry of space group P312."]}, "run_times": {"this_property": ["r²SCAN single point with electric field gradients, 2 runs (9 atoms, spin-polarised): 2.5 min (1,890 k-points) and 3.9 min (4,000 k-points) on 16 vCPUs (Intel Xeon).", "r²SCAN single point (9 atoms, 864 k-points, spin-polarised): 85 s on 16 vCPUs (Intel Xeon).", "Together these used 2.1 vCPU-hours."]}}